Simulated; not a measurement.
{"formula": "C12H19Cl2N3OPd", "space_group": "P-1", "property": "Bader charges", "method": {"name": "r²SCAN+rVV10, with Bader's analysis of the density", "program": "our DFT code", "known_error": "In our tests on over 100 crystals, our DFT code's and VASP's mean charges of an element differed by 0.01 e in the median, and by about 0.3 e at most, in perchlorates, where our DFT code's match a calculation with all the electrons."}, "notes": ["Sites are numbered by element in the order of the structure's list, and are given only where an element's atoms differ by 0.05 e or more.", "A Bader charge is not an oxidation state: in a salt it's usually smaller, and in an alloy it also counts how the atoms share the space.", "Our own script averages the atoms' charges, and gives any maximum of the density on a bond between two like atoms of a non-metal or metalloid to those atoms.", "The remaining notes are on the crystal's structure and ground state.", "In a crystal of molecules, the gap in r²SCAN+rVV10 was typically 35 to 45% narrower than by G₀W₀ in our tests."], "values": {"mean_charges_e": {"N": -1.34, "H": 0.09, "Pd": 0.66, "C": 0.34, "O": -1.17, "Cl": -0.56}, "charges_of_unlike_sites_e": {"H1": 0.59, "H2": 0.15, "H3": 0.04, "H4": 0.03, "H5": -0.03, "H6": 0.12, "H7": -0.01, "H8": 0.11, "H9": 0.14, "H10": 0.03, "H11": 0.03, "H12": 0.09, "H13": 0.01, "H14": 0.15, "H15": 0.01, "H16": 0.07, "H17": 0.05, "H18": 0.03, "H19": 0.01, "C1": 0.39, "C2": 0.35, "C3": 0.38, "C4": 0.01, "C5": 1.0, "C6": 0.51, "C7": 0.03, "C8": 0.04, "C9": 0.01, "C10": 0.32, "C11": 0.01, "C12": 0.99}, "mean_basin_volumes_Å3": {"N": 13.1, "H": 6.2, "Pd": 18.7, "C": 8.7, "O": 16.1, "Cl": 32.5}}, "structure": {"cell": {"a": 8.693, "b": 8.842, "c": 11.066, "alpha": 69.69, "beta": 79.36, "gamma": 69.45}, "sites": [["N", "2i", 0.0028, 0.1793, 0.106], ["N", "2i", 0.1601, 0.6006, 0.0186], ["N", "2i", 0.4683, 0.2532, 0.3657], ["H", "2i", -0.0342, 0.2667, 0.3165], ["H", "2i", 0.0174, 0.4624, 0.8254], ["H", "2i", 0.043, 0.9825, 0.7177], ["H", "2i", 0.0824, 0.8494, 0.1333], ["H", "2i", 0.1309, 0.693, 0.3645], ["H", "2i", 0.1276, 0.2677, 0.5156], ["H", "2i", 0.1275, 0.9082, 0.4756], ["H", "2i", 0.206, 0.3988, 0.5649], ["H", "2i", 0.2279, 0.1766, 0.9833], ["H", "2i", 0.2655, 0.9014, 0.1111], ["H", "2i", 0.2776, 0.1051, 0.2264], ["H", "2i", 0.2691, 0.3803, 0.1596], ["H", "2i", 0.3077, 0.6179, 0.2687], ["H", "2i", 0.2745, 0.1749, 0.6365], ["H", "2i", 0.3059, 0.967, 0.46], ["H", "2i", 0.364, 0.3937, 1.0009], ["H", "2i", 0.3936, 0.5152, 0.0885], ["H", "2i", 0.3809, 0.6686, 0.4562], ["H", "2i", 0.4424, 0.7984, 0.3076], ["Pd", "2i", 0.3392, 0.7381, 0.7736], ["C", "2i", 0.0052, 0.6229, 0.0815], ["C", "2i", 0.0666, 0.0368, 0.2195], ["C", "2i", 0.098, 0.2387, 0.9969], ["C", "2i", 0.1637, 0.8771, 0.1815], ["C", "2i", 0.1557, 0.7214, 0.9035], ["C", "2i", 0.1703, 0.0817, 0.2909], ["C", "2i", 0.2326, 0.7285, 0.299], ["C", "2i", 0.2346, 0.2773, 0.5471], ["C", "2i", 0.233, 0.9324, 0.4093], ["C", "2i", 0.3062, 0.4641, 0.0697], ["C", "2i", 0.335, 0.7743, 0.3708], ["C", "2i", 0.3645, 0.264, 0.4464], ["O", "2i", 0.0833, 0.2335, 0.3248], ["Cl", "2i", 0.2972, 0.5294, 0.7146], ["Cl", "2i", 0.3783, 0.9401, 0.8421]], "relaxed_in": "r²SCAN+rVV10", "starting_structure": "a measured one from the Crystallography Open Database"}, "ground_state": {"method": "r²SCAN+rVV10", "program": "our DFT code", "energy_above_hull_meV_per_atom": 192, "magnetic_order": "none"}, "notes_on_the_results": {"notes": ["The basins leave out 3% of the cell, where the density is under 0.001 electrons per bohr³.", "The remaining notes are on the crystal's structure and ground state.", "Its volume ends 7% smaller than in the measured structure from which it began. The calculation leaves out thermal and zero-point expansion."]}, "run_times": {"this_property": ["Our DFT code, r²SCAN+rVV10 single point with Bader charges (76 atoms, 60 k-points): 77 s on 16 vCPUs (Intel Xeon)."]}}